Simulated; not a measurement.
{"formula": "Rb3Ca2RhO6", "space_group": "C2/m", "property": "effective masses", "method": {"name": "r²SCAN without spin–orbit coupling or phonons, as the bare bands' conductivity masses, averaged over each edge's carriers at 300 K", "program": "The DFT code and BoltzTraP2 26.3.1"}, "notes": ["A carrier's mass is the harmonic mean over directions.", "The distance to the next band is the least at one k-point, among the states within 0.1 eV of the edge.", "The masses are averaged over magnetic domains.", "A density-of-states mass is that of one band with both spins which would hold as many carriers.", "The moments are held in their order, which a real crystal may have lost at 300 K. Another order, even of nearly the same energy, can halve or double a heavy mass.", "Coordinates of k are in the reciprocal axes of the conventional cell.", "The remaining notes are on the crystal's structure and ground state.", "r²SCAN can choose the wrong magnetic order, or give one to a crystal that really has none."], "caution": "Some of these results are doubtful; see the notes after them.", "structure": {"cell": {"a": 5.869, "b": 10.101, "c": 6.637, "beta": 107.09}, "sites": [["Rb", "2a", 0, 0, 0], ["Rb", "4g", 0, 0.3315, 0], ["Ca", "4h", 0, 0.1653, 0.5], ["Rh", "2d", 0, 0.5, 0.5], ["O", "4i", 0.2661, 0, 0.6792], ["O", "8j", 0.2014, 0.3567, 0.6733]], "relaxed_in": "r²SCAN", "starting_structure": "a calculated one from the Alexandria database"}, "values": {"electron_mass_mₑ": 4.5, "electron_masses_by_direction_mₑ": {"at 13° from [101]": 3.6, "along b": 4.0, "at 6° from [10−1]": 7.4}, "electron_density_of_states_mass_mₑ": 3.9, "effective_density_of_conduction_states_at_300_K_per_cm3": 2e+20, "conduction_bottom_at": "near k = (0.23, 0.2, −0.24)", "distance_to_the_next_conduction_band_of_its_spin_eV": 0.04, "distance_to_the_conduction_bottom_of_the_other_spin_eV": 1.87, "hole_mass_mₑ": 8.3, "hole_masses_by_direction_mₑ": {"at 8° from a": 5.5, "along b": 9.2, "at 8° from the normal to the ab plane": 14}, "hole_density_of_states_mass_mₑ": 9.0, "effective_density_of_valence_states_at_300_K_per_cm3": 6.8e+20, "valence_top_at": "near k = (0.63, 0.06, −0.06)", "distance_to_the_next_valence_band_of_its_spin_eV": 0.82, "distance_to_the_valence_top_of_the_other_spin_eV": 0.36}, "ground_state": {"method": "r²SCAN", "program": "dft", "energy_above_hull_meV_per_atom": 35, "magnetic_order": "ferromagnetic", "kind_of_order_is_decided_in_this_method": false}, "notes_on_the_results": {"notes": ["HSE06 puts the conduction bottom at Γ, so the electrons' masses may differ from these.", "HSE06 puts the valence top near k = (0.25, 0.75, 0.25), so the holes' masses may differ from these.", "The gap of these bands, 0.27 eV, is well under HSE06's, 1.65, but HSE06 can overstate the gaps of such compounds, so either may be the nearer.", "The real crystal may be a metal, without these band edges.", "The remaining notes are on the crystal's structure and ground state.", "A distortion to a lower symmetry strains the crystal by up to 0.5% and shifts atoms by up to 0.05 Å, which is averaged out in the structure that is given.", "Without a U, the gap in r²SCAN of a compound with moments on an open d shell can be several times too narrow.", "The ground state leaves out spin–orbit coupling, which is strong on Rh, and can change or remove the moments, and with them the order and any gap."], "on_the_method": {"known_error": "We have no test on magnets or on bands as narrow as its electrons' and holes', whose masses depend strongly on the functional, and whose real carriers often hop as small polarons."}}, "run_times": {"this_property": ["r²SCAN single point with band energies, 6 runs (12 atoms, 245 k-points, spin-polarised): from 19 s (bands at 2 k-points) to 55 s (bands at 320 k-points) on 16 vCPUs (Intel Xeon), summing to 4.0 min.", "BoltzTraP2, band interpolation and Boltzmann transport (12 atoms, 4 bands, 403 irreducible k-points): 8 s on 4 vCPUs (Intel Xeon).", "Together these used 64 vCPU-minutes."]}}